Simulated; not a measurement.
{"formula": "Hf4MoAu3", "space_group": "P4/mmm", "property": "orbital make-up of the electronic states", "method": {"name": "r²SCAN, with Löwdin's projections of the states", "program": "our DFT code", "known_error": "In our tests on 61 crystals, our DFT code and VASP agreed within 0.05 eV on a centre and 1 point on a share nine times in ten, but another choice of orbitals often changes a share by 10 to 60% of itself, and typically moves a centre by 0.1 eV, or by 0.3 for an early metal's d and 0.7 for a metal's p."}, "notes": ["Our DFT code projects the states on free atoms' orbitals, made orthogonal by Löwdin's method, and our own script averages over energy, so counts and shares are approximate.", "A shell's centre is the mean energy of the middle 80% of its filled states, over all its element's atoms, and its marks are the means around their 10% and 90% points. Its count includes its share of the bonds, so a formally empty shell has one too.", "Energies are from the Fermi level, and states are counted down to −12 eV, or −17 for Hf 5d and Mo 4d. A shell may have gaps between its marks, so its centre is a mean and needn't be a level. Weight in a distant band can pull a mark far out, and the centre too.", "Densities of states are of both spins, and are converged to about 5%, except beside narrow peaks and in dips. Those at the Fermi level are averaged over about 0.1 eV, so beside a steep edge they take in its tail.", "The rest of the states lies in shells that aren't named, such as most elements' outer s, or in no orbital, as between the atoms. Most metals' empty p shells aren't projected on, so their neighbours' counts and shares take in part of that weight.", "These states are calculated without spin–orbit coupling, which would split Au 5d and Hf 5d."], "caution": "The crystal's structure or ground state is in some doubt; see the notes after the results.", "structure": {"cell": {"a": 3.332, "c": 13.772}, "sites": [["Hf", "2g", 0, 0, 0.1143], ["Hf", "2g", 0, 0, 0.3715], ["Mo", "1c", 0.5, 0.5, 0], ["Au", "1d", 0.5, 0.5, 0.5], ["Au", "2h", 0.5, 0.5, 0.2428]], "relaxed_in": "r²SCAN", "starting_structure": "a calculated one from the Alexandria database"}, "values": {"filled_shells": {"Hf 5d": {"electrons_per_atom": 3.0, "centre_eV": -2.38, "lower_mark_eV": -6.0, "upper_mark_eV": -0.3}, "Mo 4d": {"electrons_per_atom": 5.5, "centre_eV": -1.65, "lower_mark_eV": -3.3, "upper_mark_eV": -0.5}, "Au 5d": {"electrons_per_atom": 9.5, "centre_eV": -5.44, "lower_mark_eV": -6.3, "upper_mark_eV": -3.9}}, "states_at_the_fermi_level_per_eV_per_atom": 0.79, "mean_states_per_eV_per_atom_in_ranges_from_the_fermi_level": {"−1.5 to 0 eV": 0.84, "−0.3 to 0 eV": 0.8, "0 to 0.3 eV": 0.75, "0 to 1.5 eV": 0.67}, "shares_at_the_fermi_level_percent": {"Hf 5d": 60, "Mo 4d": 14, "Au 5d": 7, "the rest": 18}, "states_at_the_fermi_level_per_eV_per_atom_of_its_element": {"Hf 5d": 0.95, "Mo 4d": 0.9, "Au 5d": 0.15}}, "ground_state": {"method": "r²SCAN", "program": "our DFT code", "energy_above_hull_meV_per_atom": 81, "magnetic_order": "antiferromagnetic"}, "notes_on_the_results": {"notes": ["Within 1.5 eV of the Fermi level the density of states, per eV and atom and averaged over about 0.1 eV, is highest (0.99) at −1.20 eV. It stays above half of that from −2.33 to +0.78 eV, which reaches beyond those 1.5 eV. Within 1.5 eV of the Fermi level it is lowest (0.45) at +0.85 eV.", "The remaining notes are on the crystal's structure and ground state.", "DFT often gives a metal weak moments that the real one lacks, so this one's may not be real."]}, "run_times": {"this_property": ["Our DFT code, r²SCAN single point with density of states (16 atoms, 363 k-points, 1,200-point k-mesh for the density of states, spin-polarised): 1.9 min on 16 vCPUs (Intel Xeon)."]}}